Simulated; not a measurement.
{"formula": "Rb2K3IO6", "space_group": "C2/m", "property": "lattice thermal conductivity", "of": {"temperature_K": 300}, "method": {"name": "harmonic phonons by finite displacements in r²SCAN", "program": "Our DFT code for the forces and phonopy 4.13 for the interpolation, with our own scripts for the force constants and sums", "known_error": "In our tests of r²SCAN, 11 of 136 crystals with a measured structure had an imaginary mode, and in 7 crystals whose lowest mode was at 20i to 73i cm⁻¹, VASP's lay within 9 cm⁻¹ of it."}, "notes": ["The values leave out spin–orbit coupling.", "The remaining notes are on the crystal's structure and ground state.", "The gap in r²SCAN is typically 20 to 30% too narrow, by our tests."], "caution": "Some of these results are doubtful; see the notes after them.", "values": {"conductivity_W_per_m_K": null}, "structure": {"cell": {"a": 6.498, "b": 11.068, "c": 6.478, "beta": 112.6}, "sites": [["Rb", "4g", 0, 0.3221, 0], ["K", "2a", 0, 0, 0], ["K", "4h", 0, 0.1651, 0.5], ["I", "2d", 0, 0.5, 0.5], ["O", "4i", 0.3272, 0, 0.6799], ["O", "8j", 0.1899, 0.3776, 0.6875]], "relaxed_in": "r²SCAN", "starting_structure": "a calculated one from the Open Quantum Materials Database"}, "ground_state": {"method": "r²SCAN", "program": "our DFT code", "energy_above_hull_meV_per_atom": 0, "magnetic_order": "none"}, "notes_on_the_results": {"notes": ["No conductivity was calculated, since the Boltzmann equation needs every phonon to be real.", "There are imaginary modes at 6 of the 6 wavevectors that were calculated. The lowest calculated mode is 46i cm⁻¹ at Γ. It has 83% of its kinetic energy on K. K moves furthest. So the crystal would distort at 0 K, unless zero-point motion prevents it. Heat can make such a structure stable, which harmonic phonons can't show."]}, "run_times": {"this_property": ["Our DFT code, r²SCAN single point (12 atoms, 128 k-points): 36 s on 4 vCPUs (Intel Xeon).", "Our DFT code, r²SCAN single point, 99 runs: from 7 s (12 atoms, 128 k-points) to 1.7 min (24 atoms, 64 k-points) on 16 vCPUs, summing to 40 min.", "Our DFT code, r²SCAN DFPT permittivity and Born charges with their ground state (12 atoms, 84 k-points, further k-points of its own for the field's response): 20 s on 16 vCPUs (Intel Xeon).", "phonopy, phonon spectrum and thermal properties from given force constants (12 atoms): 9 s on 4 vCPUs (Intel Xeon).", "phonopy, phonon density of states from given force constants (12 atoms): 4 s on 4 vCPUs (Intel Xeon).", "Together these used 11 vCPU-hours."]}}